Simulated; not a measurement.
{"material": "amorphous SiO₂/largely crystalline HfO₂ with an oxide layer of 50% Be and 50% In", "family": "dipole layers between amorphous silica and largely crystalline hafnia", "design": {"dopant": "Be", "codopant": "In", "share": 50}, "added_cations_1e14_per_cm2": {"Be": 3.63, "In": 3.63}, "method": "Learned potentials made this structure. NEP89 quenched the two films, and PET-MAD relaxed them, and then, with every mass set to 25 u, melted the middle of the stack at 5000 K, held it at 3200 K for 4.5 ps, cooled it to 1400 K in 9 ps and then to 100 K, and relaxed it. r²SCAN at 500 eV (PAW, Γ point, dipole correction) then relaxed it for up to 12 steps, towards 0.12 eV/Å. Atoms tagged 0 stayed where the potentials put them, and those tagged 2 moved as one body. The undoped stacks' and crystalline oxides' values were calculated beforehand in the DFT code, with the same PAW files. A threshold shift is the vacuum step of a blank, which is the same stack with a layer of HfO₂, less this stack's.", "check_against_measurements": "This method missed its check: for six elements, differences between mean shifts were 0.32 V off, where 0.25 was allowed and predicting no change gives 0.44. That supports a large change's direction, and not its size. The other quantities are unchecked. No measured shift was compared for Be. No measured shift was compared for In.", "limits": "There is no silicon channel, gate metal or fixed charge, and the layer was put at the interface by hand. The potentials have no explicit long-range electrostatics. PET-MAD's energies favour large dipoles more than r²SCAN's do, so it probably exaggerates differences between layers. The slab's free faces can set its gap. The melt's height is fixed by an assumed volume for each oxide, which the added thickness mostly repeats.", "note": "This is one small glass. Its step scatters from glass to glass by 0.6 to 1.2 V, depending on the layer, so only the mean of many is a prediction. A state's shares are as the DFT code divides it among the atoms, and another division would give other shares.", "zero_of_the_shifts": "The blank only adds HfO₂ to HfO₂, which should shift nothing, yet its vacuum step lies 0.26 ± 0.05 V from that of the stack with no layer, for an unknown cause. So the zero of these shifts is unsure by about that much, and those from the blank were mostly more negative than the measured ones. This layer's mean shift is negative from the blank and positive from the stack with no layer, so the calculation doesn't show which way it moves a threshold.", "threshold_shift_of_all_cells_V": {"mean": -0.078, "standard_error": 0.077, "cells": 125, "mean_from_the_stack_with_no_layer": 0.182}, "r2SCAN": {"vacuum_step_hafnia_less_silica_eV": -1.726, "slab_gap_eV": 4.036, "highest_filled_state_shares": {"Si": 0.01, "O": 0.94, "Hf": 0.02, "In": 0.01, "Be": 0.03}, "lowest_empty_state_shares": {"Si": 0.06, "O": 0.57, "Hf": 0.02, "In": 0.33, "Be": 0.02}, "threshold_shift_V": -0.249, "largest_force_left_eV_per_angstrom": 0.069, "dopants": {"Be": {"effective_coordination_number": 3.31, "oxygen_bond_angstrom": 1.61, "share_of_its_oxygens_on_Si": 0.46, "share_of_its_oxygens_on_Hf": 0.46}, "In": {"effective_coordination_number": 4.75, "oxygen_bond_angstrom": 2.118, "share_of_its_oxygens_on_Si": 0.73, "share_of_its_oxygens_on_Hf": 0.33}}, "Si_O_Si_bridges": 38, "oxygens_on_one_Si": 20, "O_O_bonds": 0}, "structure_from_the_learned_potentials": {"cell_angstrom": [10.5, 10.5, 29.0], "elements": "Si Si O O O Si O Si Si O O Si O O Si O O O O O O Si O O Si Si Si Si O O O Si O O O O Si O Si O O O O O Si O O O Si O O Si O Si O O Si O O O Si O Si O O O O O Si O Si O O O O Hf O Hf O Hf O O Hf O Hf Hf O O Hf O O O Hf O Hf O Hf O O O Hf O Hf O Hf Hf O Hf O O O O O O O O O O O O Hf O O O O Hf Hf O O Hf O O O Hf Hf Hf O Hf O O Hf O O O In O In O O O O O In O O Be In Be O O Be Be", "tags": "011011000100011110110110101111011001110111111100100100111010000011000100212111112222122221121212211111221112212111212121221212121222212221112211111111111111111111", "positions_angstrom": [[5.265, 9.789, 6.538], [7.526, 5.777, 9.582], [5.572, 2.46, 13.612], [4.364, 3.748, 6.943], [8.643, 5.373, 10.72], [4.518, 2.768, 12.411], [2.082, 4.79, 7.593], [4.171, 7.804, 8.551], [0.012, 1.104, 7.265], [2.912, 9.428, 12.235], [4.382, 6.175, 8.271], [0.307, 8.926, 6.273], [2.952, 1.602, 7.748], [7.115, 6.826, 15.238], [9.272, 8.314, 11.722], [4.022, 5.226, 17.647], [6.229, 4.3, 15.51], [5.263, 8.869, 7.915], [8.159, 6.728, 17.581], [9.398, 9.884, 11.898], [6.665, 4.502, 9.063], [3.66, 8.093, 11.726], [1.805, 2.935, 9.499], [0.81, 10.486, 6.376], [10.359, 2.112, 15.955], [8.231, 9.89, 6.51], [1.16, 6.416, 12.458], [6.453, 7.011, 12.092], [5.064, 3.617, 11.161], [1.37, 1.164, 12.532], [0.596, 0.721, 8.763], [3.774, 9.661, 16.157], [8.82, 2.606, 16.277], [3.448, 6.298, 5.902], [4.139, 8.991, 5.612], [7.685, 0.128, 14.513], [2.659, 0.461, 11.816], [10.062, 3.366, 11.525], [2.056, 1.378, 9.081], [2.685, 6.93, 12.298], [9.316, 8.081, 10.117], [0.867, 5.579, 11.095], [6.494, 6.66, 10.502], [4.448, 6.168, 15.158], [10.108, 4.707, 10.611], [4.036, 1.279, 12.023], [1.498, 8.148, 5.482], [10.365, 4.466, 9.07], [8.646, 6.63, 16.015], [6.758, 9.815, 5.851], [2.825, 8.132, 7.693], [6.181, 3.223, 9.99], [8.307, 6.558, 8.362], [2.994, 7.885, 6.085], [3.87, 8.039, 10.116], [2.629, 0.412, 10.191], [5.912, 5.708, 14.748], [8.932, 0.849, 6.902], [0.013, 7.571, 12.499], [9.318, 9.075, 5.584], [3.603, 5.219, 7.163], [0.397, 2.699, 7.154], [4.455, 2.186, 7.549], [5.073, 0.924, 6.712], [7.453, 2.629, 10.761], [3.248, 3.35, 13.302], [5.297, 2.321, 8.948], [10.45, 8.149, 7.692], [1.056, 3.74, 8.263], [5.165, 7.982, 12.358], [9.045, 8.014, 8.521], [8.076, 9.159, 7.943], [2.128, 5.778, 23.458], [5.733, 7.194, 19.258], [9.123, 5.777, 23.455], [7.263, 9.055, 15.479], [0.338, 7.402, 17.927], [4.094, 6.151, 19.47], [3.448, 2.97, 16.714], [9.178, 8.603, 18.257], [9.116, 2.968, 23.514], [2.122, 0.527, 23.464], [0.374, 1.819, 23.092], [0.378, 0.565, 21.509], [8.93, 3.226, 18.336], [9.13, 9.656, 21.995], [9.128, 0.528, 23.466], [0.373, 3.292, 21.706], [3.875, 7.067, 23.09], [7.546, 1.528, 18.656], [5.434, 10.152, 19.664], [5.625, 8.217, 23.517], [7.322, 5.962, 19.366], [5.621, 0.527, 23.451], [1.914, 8.678, 18.095], [7.383, 0.56, 21.508], [2.126, 4.405, 21.987], [9.041, 4.703, 19.896], [2.099, 4.761, 19.664], [2.06, 9.951, 19.848], [5.387, 3.631, 17.536], [2.102, 2.085, 19.319], [9.12, 4.402, 21.989], [7.361, 5.814, 21.508], [0.245, 5.999, 19.41], [3.664, 0.826, 19.504], [0.402, 2.142, 17.527], [5.618, 4.407, 21.991], [2.128, 2.969, 23.515], [9.052, 7.267, 19.793], [2.125, 8.219, 23.516], [2.904, 8.312, 16.383], [2.42, 7.291, 19.388], [0.286, 9.916, 17.93], [7.38, 8.538, 21.705], [9.079, 10.034, 19.841], [5.62, 5.775, 23.469], [5.866, 1.844, 16.378], [3.863, 0.558, 21.503], [9.091, 8.212, 15.846], [5.626, 9.649, 21.987], [5.618, 2.967, 23.515], [9.636, 5.537, 15.523], [3.876, 8.534, 21.698], [7.621, 9.639, 17.377], [3.87, 1.818, 23.084], [1.949, 3.808, 17.82], [3.872, 3.282, 21.69], [5.546, 4.658, 19.837], [7.374, 7.067, 23.092], [0.378, 8.538, 21.695], [0.38, 5.815, 21.503], [7.368, 3.287, 21.696], [0.456, 0.844, 19.366], [0.378, 7.071, 23.086], [2.127, 9.655, 21.989], [3.879, 5.811, 21.506], [6.122, 0.407, 17.93], [3.507, 10.36, 17.664], [1.019, 5.318, 13.642], [7.371, 1.821, 23.086], [9.13, 8.217, 23.518], [4.962, 2.122, 18.774], [9.454, 2.052, 19.901], [1.131, 3.227, 13.025], [3.354, 0.134, 14.971], [9.643, 0.455, 13.506], [0.024, 0.687, 15.285], [8.692, 2.325, 13.271], [6.227, 5.751, 13.124], [0.042, 4.545, 18.017], [1.904, 5.266, 16.284], [7.286, 2.387, 14.807], [7.856, 7.792, 12.427], [7.257, 4.308, 18.025], [8.569, 2.746, 11.792], [4.009, 2.041, 15.015], [0.645, 5.044, 15.257], [5.398, 9.459, 16.201], [0.659, 3.264, 15.117], [8.205, 0.946, 19.983], [3.361, 5.773, 16.166]]}, "structure_after_r2SCAN": {"cell_angstrom": [10.5, 10.5, 29.0], "elements": "Si Si O O O Si O Si Si O O Si O O Si O O O O O O Si O O Si Si Si Si O O O Si O O O O Si O Si O O O O O Si O O O Si O O Si O Si O O Si O O O Si O Si O O O O O Si O Si O O O O Hf O Hf O Hf O O Hf O Hf Hf O O Hf O O O Hf O Hf O Hf O O O Hf O Hf O Hf Hf O Hf O O O O O O O O O O O O Hf O O O O Hf Hf O O Hf O O O Hf Hf Hf O Hf O O Hf O O O In O In O O O O O In O O Be In Be O O Be Be", "tags": "011011000100011110110110101111011001110111111100100100111010000011000100212111112222122221121212211111221112212111212121221212121222212221112211111111111111111111", "positions_angstrom": [[5.265, 9.789, 6.538], [7.534, 5.775, 9.578], [5.699, 2.617, 13.604], [4.364, 3.748, 6.943], [8.653, 5.384, 10.719], [4.631, 2.858, 12.402], [2.082, 4.79, 7.593], [4.171, 7.804, 8.551], [0.012, 1.104, 7.265], [3.035, 9.53, 12.263], [4.382, 6.175, 8.271], [0.307, 8.926, 6.273], [2.952, 1.602, 7.748], [7.369, 7.001, 15.239], [9.349, 8.457, 11.687], [4.286, 5.51, 17.616], [6.448, 4.491, 15.474], [5.263, 8.869, 7.915], [8.494, 7.019, 17.562], [9.522, 10.022, 11.871], [6.665, 4.502, 9.063], [3.738, 8.188, 11.711], [1.811, 2.938, 9.492], [0.81, 10.486, 6.376], [10.546, 2.35, 15.935], [8.231, 9.89, 6.51], [1.215, 6.544, 12.392], [6.552, 7.138, 12.047], [5.159, 3.687, 11.139], [1.491, 1.276, 12.556], [0.596, 0.721, 8.763], [4.049, 9.924, 16.156], [9.016, 2.875, 16.236], [3.448, 6.298, 5.902], [4.139, 8.991, 5.612], [7.881, 0.294, 14.493], [2.771, 0.555, 11.832], [10.166, 3.439, 11.505], [2.056, 1.378, 9.081], [2.742, 7.032, 12.233], [9.352, 8.141, 10.102], [0.874, 5.706, 11.042], [6.543, 6.719, 10.478], [4.706, 6.41, 15.134], [10.142, 4.777, 10.599], [4.151, 1.371, 12.008], [1.498, 8.148, 5.482], [10.365, 4.466, 9.07], [8.924, 6.869, 15.985], [6.758, 9.815, 5.851], [2.825, 8.132, 7.693], [6.228, 3.209, 9.969], [8.307, 6.558, 8.362], [2.994, 7.885, 6.085], [3.908, 8.107, 10.102], [2.667, 0.469, 10.216], [6.157, 5.91, 14.728], [8.932, 0.849, 6.902], [0.075, 7.696, 12.472], [9.318, 9.075, 5.584], [3.603, 5.219, 7.163], [0.397, 2.699, 7.154], [4.455, 2.186, 7.549], [5.073, 0.924, 6.712], [7.521, 2.622, 10.719], [3.362, 3.472, 13.263], [5.297, 2.321, 8.948], [10.45, 8.149, 7.692], [1.056, 3.74, 8.263], [5.242, 8.065, 12.324], [9.045, 8.014, 8.521], [8.076, 9.159, 7.943], [2.425, 6.197, 23.43], [6.017, 7.542, 19.124], [9.421, 6.197, 23.426], [7.498, 9.242, 15.479], [0.65, 7.733, 17.936], [4.391, 6.498, 19.415], [3.69, 3.251, 16.719], [9.481, 8.942, 18.238], [9.414, 3.388, 23.486], [2.42, 0.947, 23.436], [0.672, 2.239, 23.064], [0.676, 0.985, 21.48], [9.178, 3.554, 18.295], [9.427, 10.076, 21.966], [9.426, 0.948, 23.438], [0.671, 3.711, 21.678], [4.173, 7.487, 23.062], [7.834, 1.826, 18.607], [5.718, 10.503, 19.673], [5.922, 8.637, 23.489], [7.593, 6.316, 19.332], [5.918, 0.946, 23.422], [2.21, 9.023, 18.114], [7.68, 0.98, 21.48], [2.424, 4.824, 21.959], [9.309, 5.067, 19.857], [2.376, 5.136, 19.625], [2.346, 10.341, 19.825], [5.663, 3.924, 17.46], [2.374, 2.443, 19.264], [9.418, 4.822, 21.96], [7.659, 6.233, 21.48], [0.503, 6.328, 19.38], [3.958, 1.2, 19.474], [0.606, 2.433, 17.499], [5.916, 4.827, 21.963], [2.425, 3.389, 23.487], [9.331, 7.641, 19.773], [2.423, 8.639, 23.488], [3.185, 8.584, 16.419], [2.761, 7.68, 19.409], [0.576, 10.248, 17.919], [7.677, 8.957, 21.677], [9.37, 10.411, 19.813], [5.918, 6.195, 23.441], [6.088, 2.076, 16.364], [4.161, 0.978, 21.475], [9.357, 8.442, 15.755], [5.923, 10.068, 21.959], [5.915, 3.387, 23.487], [9.894, 5.749, 15.519], [4.174, 8.954, 21.669], [7.894, 9.894, 17.351], [4.168, 2.238, 23.056], [2.205, 4.121, 17.812], [4.17, 3.701, 21.661], [5.85, 5.056, 19.849], [7.672, 7.486, 23.064], [0.676, 8.957, 21.667], [0.677, 6.234, 21.475], [7.665, 3.707, 21.668], [0.717, 1.201, 19.34], [0.676, 7.491, 23.058], [2.424, 10.075, 21.961], [4.177, 6.23, 21.478], [6.414, 0.683, 17.912], [3.83, 10.678, 17.647], [1.141, 5.454, 13.582], [7.668, 2.241, 23.058], [9.428, 8.637, 23.49], [5.274, 2.463, 18.758], [9.717, 2.432, 19.889], [1.254, 3.367, 12.991], [3.578, 0.362, 14.964], [9.852, 0.591, 13.481], [0.182, 0.913, 15.282], [8.824, 2.431, 13.221], [6.436, 5.898, 13.111], [0.316, 4.853, 18.0], [2.162, 5.507, 16.204], [7.462, 2.523, 14.763], [7.922, 7.967, 12.371], [7.504, 4.633, 18.0], [8.662, 2.793, 11.733], [4.146, 2.292, 15.028], [0.886, 5.247, 15.207], [5.657, 9.689, 16.188], [0.885, 3.464, 15.092], [8.494, 1.319, 19.957], [3.616, 6.02, 16.133]]}, "run_times": ["melt and quench of 2 cells with the learned potential PET-MAD, 64 runs (162 atoms): 2,107 to 5,176 s each on 4 vCPUs (AMD EPYC, Intel Xeon).", "r²SCAN relaxation, 128 runs (162 atoms): 114 to 849 s each on 16 vCPUs (AMD EPYC, Intel Xeon).", "HSE06 single point, 4 runs (162 atoms): 663 to 802 s each on 16 vCPUs (Intel Xeon)."]}